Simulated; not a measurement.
{"formula": "KAgY2F8", "space_group": "Pmmm", "property": "orbital make-up of the electronic states", "method": {"name": "r²SCAN, with Löwdin's projections of the states", "program": "our DFT code", "known_error": "In our tests on 61 crystals, our DFT code and VASP agreed within 0.05 eV on a centre and 1 point on a share nine times in ten, but another choice of orbitals often changes a share by 10 to 60% of itself, and typically moves a centre by 0.1 eV, or by 0.3 for an early metal's d and 0.7 for a metal's p."}, "notes": ["Our DFT code projects the states on free atoms' orbitals, made orthogonal by Löwdin's method, and our own script averages over energy, so counts and shares are approximate.", "A shell's centre is the mean energy of the middle 80% of its filled states, over all its element's atoms, and its marks are the means around their 10% and 90% points. Its count includes its share of the bonds, so a formally empty shell has one too.", "What a shell has below the lowest energy that is counted, as in the 2s bands of N, O and F, is left out, so its count can be short.", "Energies are from the valence-band top, and states are counted down to −12 eV, or −17 for K 3p. A shell may have gaps between its marks, so its centre is a mean and needn't be a level. Weight in a distant band can pull a mark far out, and the centre too.", "The shares of the highest filled and the lowest empty state are means over any states that are degenerate with them. Those within 0.3 eV can differ, since a flatter band nearby can outweigh that state.", "The d shell of Y is wide enough to take in part of the neighbours' states, so its weight in the filled states can be too high.", "The remaining notes are on the crystal's structure and ground state.", "r²SCAN puts Cu's and Ag's filled d levels too high, so such a compound's gap is typically 1 to 2 eV too narrow, and can close."], "caution": "Some of these results are doubtful; see the notes after them.", "values": {"filled_shells": {"K 3p": {"electrons_per_atom": 6.0, "centre_eV": -10.94, "lower_mark_eV": -11.0, "upper_mark_eV": -10.9}, "Ag 4d": {"electrons_per_atom": 10.0, "centre_eV": -0.42, "lower_mark_eV": -1.9, "upper_mark_eV": -0.1}, "Y 4d": {"electrons_per_atom": 0.9, "centre_eV": -4.34, "lower_mark_eV": -4.8, "upper_mark_eV": -3.2}, "F 2p": {"electrons_per_atom": 5.6, "centre_eV": -3.51, "lower_mark_eV": -4.6, "upper_mark_eV": -2.5}}, "shares_within_0.3_eV_of_the_valence_band_top_percent": {"Ag 4d": 86, "F 2p": 13, "Y 4d": 1, "the rest": 1}, "shares_within_0.3_eV_of_the_conduction_band_bottom_percent": {"F 2p": 6, "Ag 4d": 1, "the rest": 93}, "shares_of_the_highest_filled_state_percent": {"Ag 4d": 82, "F 2p": 17}, "shares_of_the_lowest_empty_state_percent": {"F 2p": 4, "Ag 4d": 1, "the rest": 95}}, "structure": {"cell": {"a": 3.829, "b": 6.008, "c": 7.643}, "sites": [["K", "1a", 0, 0, 0], ["Ag", "1c", 0, 0, 0.5], ["Y", "2t", 0.5, 0.5, 0.2516], ["F", "2o", 0.5, 0.2935, 0], ["F", "2p", 0.5, 0.2873, 0.5], ["F", "4u", 0, 0.2906, 0.2554]], "relaxed_in": "r²SCAN", "starting_structure": "a calculated one from the Alexandria database"}, "ground_state": {"method": "r²SCAN", "program": "our DFT code", "energy_above_hull_meV_per_atom": 44, "magnetic_order": "none"}, "notes_on_the_results": {"notes": ["The highest energy at which K 3p holds most of the states is −10.81 eV, and the next band begins 5.60 eV above that.", "The rest of the states lies in shells that aren't named, such as most elements' outer s, or in no orbital, as between the atoms. At the conduction-band bottom it is so large that the named shells are a poor description. Most metals' empty p shells aren't projected on, so their neighbours' counts and shares take in part of that weight."]}, "run_times": {"this_property": ["Our DFT code, r²SCAN single point with density of states (12 atoms, 112 k-points, 1,080-point k-mesh for the density of states): 14 s on 16 vCPUs (Intel Xeon)."]}}